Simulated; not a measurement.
{"fragment": "Ru(cymene)(tmm)", "formula": "RuC14H20", "covered_by": "NH*, 12 in the cell, or 7.5 a nm²", "abbreviations": {"tmm": "trimethylenemethane, C4H6", "cymene": "p-cymene, C10H14"}, "face": "Ru(0001)", "about": "Part of a network of reactions for the thermal atomic layer deposition of Ru on itself. The slab was cut from the crystal at rev-vdW-DF2's lattice (a = 2.711, c = 4.276 Å), and is 6.4 Å thick, with its lowest 50% of atoms held. In rev-vdW-DF2's tests of this slab with Cl, CO and an adatom, a finer k-mesh than the energies' moved an energy of adsorption by up to 0.01 eV (0.5%), a wider cell (where the site was the same) by 0.01 eV (0.6%), and more held layers by 0.07 eV (3.3%), where the percentages are of those energies' mean size.", "method": "Plane-wave PAW DFT in our DFT code. rev-vdW-DF2 made the structures and vibrations, from starts that learned potentials proposed, and r²SCAN+rVV10, optB88-vdW and RPBE are single points on those structures. optB88-vdW is close kin to rev-vdW-DF2, so their agreement shows little. RPBE has no dispersion, so it binds large fragments too weakly, to the slab and to each other. A star marks what is adsorbed. Energies are electronic, with no zero-point energy unless they say so. PET-MAD ran with D3 dispersion. The slab is Ru100, with its lowest 50 atoms held, in a cell of 1.59 nm² by 27.5 Å, with a dipole correction. Its k-mesh is 2×2 shifted for structures and 3×3 shifted for energies, which are extrapolated from a Gaussian smearing of 0.2 eV. Each energy had a search for lower electronic states. rev-vdW-DF2's also tested for a magnet, and the other methods have spin only where it found one. In a bond or a structure the slab's atoms are marked (s) and the layer's (l), and z is from the slab's highest atom under the layer alone. Atoms count as bonded within 1.22 times the sum of their covalent radii plus 0.1 Å, and hollows of different stacking aren't told apart. Wavenumbers are with the slab held still, so by the reduced mass the stretch of a bond to one of its atoms is too low, by up to about half where that atom is much the lighter. The layer is held still too, so the stretch of a heavy atom's bond to one of its light atoms can be several times too low. The layer's copies are spectators, and whatever the equation names is added to them. Every structure has that same count, which stay whole on the slab but are arranged anew, and its energy is taken against the layer alone, as its own search arranged it, which needn't be the lowest way. What is added can squeeze the spectators into the rest of a small cell, which can cost more than on a wide face at this coverage. Only a metal atom that is added, bare or in a complex, may bond to spectators, and not if one of its ligands is their like. Any other bond to one counts as another species, and so as another step. Whether such a layer would form, or last at a process's temperature, isn't tested here.", "the_layer_alone_in_rev-vdW-DF2": {"copies_by_their_bonds": {"N to 3 Ru": 12}}, "known_errors": ["Against 9 binding energies of H, O and small molecules on Ru, Rh and Ir, derived from measurements, the mean absolute error was 0.33 eV (29% of the mean size) in rev-vdW-DF2, 0.49 (43%) in r²SCAN+rVV10, 0.33 (29%) in optB88-vdW and 0.29 (25%) in RPBE. In rev-vdW-DF2, all of them were too strong. RPBE's error is mostly that of NH₃ and two alkanes, which it binds too weakly or not at all. In rev-vdW-DF2, 7 differences between them of over 0.2 eV (0.61 on average) were 25% off, and 100% had the right sign. So rev-vdW-DF2 missed our pass mark (0.2 eV and 25%, with differences under 50% off and 85% right in sign). Trends between faces are barely tested. No measured case had a halogen, a precursor or a large ligand, or was on Mo or a compound.", "In all 26 whole reactions that were checked against tabulated enthalpies (of metal halides, carbonyls and RuO₄), all four methods put the way from the gaseous precursor to the film too far uphill, by a mean 1.6 to 1.9 eV a molecule (47% to 57% of the mean size). Their spread doesn't show this error, and how it's shared among the steps is unknown.", "That check is of clean faces. Among spectators only two values were checked, water's binding among O on Ru and CO's barrier to burning among O on Rh (with 0.44 of a layer, against the measured 0.5), and the mean absolute error was 0.18 eV (20% of the mean size) in rev-vdW-DF2, 0.33 (37%) in r²SCAN+rVV10, 0.18 (21%) in optB88-vdW and 0.27 (30%) in RPBE. These are too few for a pass.", "A lower arrangement may exist. A fragment that is no step's reactant has seldom had such a start.", "Of 161 random states and tops on covered faces, a search twice as long from another seed found one lower by over 0.1 eV for 29 (18%), by 1.12 eV at most, and only a higher one for 25. It found one for 1 of the 2 that had none.", "In 14 random cases with no spin in the narrower cells, VASP's r²SCAN+rVV10 gave the saddles' heights over their two ends within 0.008 eV of this program's on average (1.0% of their mean size), and 0.04 eV at worst."], "search": "The learned potential PET-MAD relaxed 56 starts, and then 48 changes to the lowest. The starts brought the free molecule down onto the layer or into a hole in it, or took its poses from the clean face, so a lower form may lie behind a barrier. Some were set aside, as two spectators came within bonding distance (1 start). Another learned potential relaxed the lowest again. DFT relaxed 4 of the proposed structures.", "reaction": "Ru(cymene)(tmm)(g) → Ru(cymene)(tmm)*", "its_energy_eV": {"covered": {"rev-vdW-DF2": -0.97, "r²SCAN+rVV10": -1.19, "optB88-vdW": -1.21, "RPBE": 0.44, "range": "1.65 eV, 173% of their mean size (0.24 eV without RPBE)", "signs": "differ, but only by RPBE's"}, "clean": {"rev-vdW-DF2": -1.8, "r²SCAN+rVV10": -2.28, "optB88-vdW": -1.74, "RPBE": 1.04}}, "rise_from_the_clean_face_eV": {"rev-vdW-DF2": 0.83, "r²SCAN+rVV10": 1.09, "optB88-vdW": 0.52, "RPBE": -0.6, "range": "1.69 eV, 222% of their mean size (0.57 eV without RPBE)", "signs": "differ, but only by RPBE's"}, "in_rev-vdW-DF2": {"bonded": "it lies clear of the slab", "bonded_on_the_clean_face": "C to 1 Ru (×3); H to 1 Ru", "bonds_to_the_slab_Å": "none, and the nearest contact is 3.05 Å", "own_bonds_Å": {"Ru1–C2": 2.21, "Ru1–C5": 2.05, "C2–C5": 1.44, "Ru1–C6": 2.19, "C5–C6": 1.44, "Ru1–C9": 2.21, "C5–C9": 1.44, "Ru1–C16": 2.25, "C12–C16": 1.5, "Ru1–C17": 2.2, "C16–C17": 1.42, "Ru1–C19": 2.23, "C17–C19": 1.43, "Ru1–C21": 2.23, "C19–C21": 1.42, "C21–C22": 1.51, "C22–C24": 1.53, "C22–C28": 1.54, "Ru1–C32": 2.25, "C21–C32": 1.43, "Ru1–C34": 2.22, "C16–C34": 1.43, "C32–C34": 1.42}, "bader_charge_e": -0.04, "bader_charges_e": {"Ru1": 0.65, "C2": -0.17, "C5": -0.08, "C6": -0.15, "C9": -0.17, "C12": 0.05, "C16": -0.06, "C17": -0.08, "C19": -0.1, "C21": -0.06, "C22": 0.08, "C24": 0.02, "C28": 0.02, "C32": -0.12, "C34": -0.1}, "work_function_eV": {"the_layer_alone": 3.21, "with_it": 3.13}, "wavenumbers_cm-1": "25 32 36 42 49 66 75 78 101 116 144 163 184 216 228 241 274 296 326 342 355 365 374 394 400 422 428 444 447 508 546 625 658 676 739 749 772 776 794 815 844 869 876 881 895 902 906 926 944 944 966 966 988 1014 1019 1021 1042 1076 1096 1127 1138 1192 1205 1262 1290 1317 1334 1336 1343 1363 1366 1367 1384 1430 1432 1433 1438 1443 1446 1447 1451 1453 1461 1479 1510 2895 2925 2929 2935 2985 2985 2990 2995 2998 2999 3018 3018 3027 3043 3051 3079 3083 3086 3108 3109", "to_the_nearest_spectators_Å": ["H23–H(l) 2.21", "H35–H(l) 2.25", "H30–H(l) 2.27"], "structure_Å": "Ru1 0.00 0.00 4.85; C2 -1.10 1.53 3.71; H3 -1.04 2.54 4.13; H4 -0.99 1.46 2.62; C5 -1.91 0.57 4.40; C6 -1.84 0.66 5.84; H7 -2.33 -0.12 6.43; H8 -1.77 1.64 6.30; C9 -1.84 -0.77 3.89; H10 -1.80 -0.90 2.80; H11 -2.32 -1.57 4.45; C12 0.57 -3.08 6.21; H13 1.40 -3.74 6.52; H14 -0.10 -2.96 7.06; H15 0.03 -3.59 5.40; C16 1.09 -1.75 5.74; C17 1.17 -0.63 6.61; H18 0.78 -0.72 7.63; C19 1.68 0.64 6.18; H20 1.68 1.48 6.87; C21 2.08 0.81 4.83; C22 2.62 2.12 4.29; H23 2.34 2.15 3.22; C24 2.04 3.37 4.97; H25 0.94 3.35 4.96; H26 2.38 3.46 6.01; H27 2.37 4.28 4.44; C28 4.15 2.11 4.38; H29 4.47 2.04 5.43; H30 4.58 3.04 3.96; H31 4.57 1.26 3.83; C32 2.04 -0.31 3.94; H33 2.34 -0.18 2.90; C34 1.51 -1.55 4.39; H35 1.40 -2.37 3.67; H(l) 3.21 3.90 2.19; H(l) 3.22 -2.41 2.35; H(l) 5.96 2.32 2.31"}, "notes": ["Ru(cymene)(tmm)* is bound differently on the clean face (C to 1 Ru (×3); H to 1 Ru), so the two faces' values are of unlike states."], "run_times": ["a search for a fragment's layers with the learned potential PET-MAD (162 atoms): 2,599 s on 16 vCPUs (AMD EPYC).", "anneals by molecular dynamics, and relaxations with a learned potential, and not DFT (124 atoms): 93 s on one shared H100.", "relaxations with a learned potential, and not DFT, 2 runs (124 to 159 atoms): 1 to 3 s each on one shared H100.", "rev-vdW-DF2 relaxation of a slab in our DFT code, 8 runs (124 to 159 atoms): 105 to 2,673 s each on 16 vCPUs (AMD EPYC, Intel Xeon).", "rev-vdW-DF2 single point on a slab in our DFT code, with a search for lower electronic states, 3 runs (124 atoms): 66 to 900 s each on 16 vCPUs (AMD EPYC).", "a search for a fragment's poses with the learned potential PET-MAD (135 atoms): 1,266 s on 16 vCPUs (AMD EPYC).", "a search for a fragment's poses among spectators with the learned potential PET-MAD (159 atoms): 1,020 s on 16 vCPUs (AMD EPYC).", "r²SCAN+rVV10 single point on a slab in our DFT code, with a search for lower electronic states, 2 runs (124 to 159 atoms): 358 to 532 s each on 16 vCPUs (AMD EPYC, Intel Xeon).", "optB88-vdW single point on a slab in our DFT code, with a search for lower electronic states, 2 runs (124 to 159 atoms): 111 to 265 s each on 16 vCPUs (AMD EPYC).", "RPBE single point on a slab in our DFT code, with a search for lower electronic states, 2 runs (124 to 159 atoms): 78 to 371 s each on 16 vCPUs (AMD EPYC, Intel Xeon).", "a run of our DFT code that needed more memory (159 atoms): 336 s on 16 vCPUs (AMD EPYC).", "rev-vdW-DF2 single point on a slab in our DFT code, with a search for lower electronic states (159 atoms): 562 s on 32 vCPUs (AMD EPYC).", "rev-vdW-DF2 force constants of an adsorbate by finite differences in our DFT code, 6 runs (159 atoms): 1,634 to 2,325 s each on 16 vCPUs (AMD EPYC)."]}